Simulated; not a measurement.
{"formula": "Sc10Ga3Bi3", "space_group": "P-62m", "property": "orbital make-up of the electronic states", "method": {"name": "r²SCAN, with Löwdin's projections of the states", "program": "our DFT code", "known_error": "In our tests on 61 crystals, our DFT code and VASP agreed within 0.05 eV on a centre and 1 point on a share nine times in ten, but another choice of orbitals often changes a share by 10 to 60% of itself, and typically moves a centre by 0.1 eV, or by 0.3 for an early metal's d and 0.7 for a metal's p."}, "notes": ["Our DFT code projects the states on free atoms' orbitals, made orthogonal by Löwdin's method, and our own script averages over energy, so counts and shares are approximate.", "A shell's centre is the mean energy of the middle 80% of its filled states, over all its element's atoms, and its marks are the means around their 10% and 90% points. Its count includes its share of the bonds, so a formally empty shell has one too.", "Energies are from the Fermi level, and states are counted down to −17 eV. A shell may have gaps between its marks, so its centre is a mean and needn't be a level. Weight in a distant band can pull a mark far out, and the centre too.", "Densities of states are of both spins, and are converged to about 5%, except beside narrow peaks and in dips. Those at the Fermi level are averaged over about 0.1 eV, so beside a steep edge they take in its tail.", "The rest of the states lies in shells that aren't named, such as most elements' outer s, or in no orbital, as between the atoms. Most metals' empty p shells aren't projected on, so their neighbours' counts and shares take in part of that weight.", "The d shell of Sc is wide enough to take in part of the neighbours' states, so its weight in the filled states and at the Fermi level can be too high.", "These states are calculated without spin–orbit coupling, which would split Bi 6p."], "caution": "The crystal's structure or ground state is in some doubt; see the notes after the results.", "values": {"filled_shells": {"Sc 3d": {"electrons_per_atom": 1.8, "centre_eV": -1.47, "lower_mark_eV": -4.7, "upper_mark_eV": -0.2}, "Ga 4s": {"electrons_per_atom": 1.3, "centre_eV": -6.21, "lower_mark_eV": -7.0, "upper_mark_eV": -3.4}, "Ga 4p": {"electrons_per_atom": 2.9, "centre_eV": -1.71, "lower_mark_eV": -4.1, "upper_mark_eV": -0.6}, "Bi 6s": {"electrons_per_atom": 1.6, "centre_eV": -11.84, "lower_mark_eV": -12.2, "upper_mark_eV": -9.7}, "Bi 6p": {"electrons_per_atom": 3.9, "centre_eV": -3.38, "lower_mark_eV": -5.0, "upper_mark_eV": -1.7}}, "states_at_the_fermi_level_per_eV_per_atom": 0.56, "mean_states_per_eV_per_atom_in_ranges_from_the_fermi_level": {"−1.5 to 0 eV": 0.77, "−0.3 to 0 eV": 0.62, "0 to 0.3 eV": 0.67, "0 to 1.5 eV": 0.95}, "shares_at_the_fermi_level_percent": {"Sc 3d": 87, "Ga 4p": 4, "Bi 6p": 2, "the rest": 7}, "states_at_the_fermi_level_per_eV_per_atom_of_its_element": {"Sc 3d": 0.78, "Ga 4s": 0.004, "Ga 4p": 0.12, "Bi 6s": 0.007, "Bi 6p": 0.052}}, "structure": {"cell": {"a": 8.286, "c": 6.086}, "sites": [["Sc", "3f", 0.2388, 0, 0], ["Sc", "3g", 0.7663, 0, 0.5], ["Sc", "4h", "1/3", "2/3", 0.2327], ["Ga", "3f", 0.61, 0, 0], ["Bi", "3g", 0.3994, 0, 0.5]], "relaxed_in": "r²SCAN", "starting_structure": "a calculated one from the Alexandria database"}, "ground_state": {"method": "r²SCAN", "program": "our DFT code", "energy_above_hull_meV_per_atom": 9, "magnetic_order": "ferromagnetic", "kind_of_order_is_decided_in_this_method": false}, "notes_on_the_results": {"notes": ["Within 1.5 eV of the Fermi level the density of states, per eV and atom and averaged over about 0.1 eV, is highest (1.33) at −0.85 eV. It stays above half of that from −1.28 to −0.68 eV. Within 1.5 eV of the Fermi level it is lowest (0.47) at −0.60 eV.", "The remaining notes are on the crystal's structure and ground state.", "The magnetic order is undecided, since the lowest states are too close to rank with confidence. DFT often gives a metal weak moments that the real one lacks, so this one's may not be real."]}, "run_times": {"this_property": ["Our DFT code, r²SCAN single point with density of states (16 atoms, 150 k-points, 891-point k-mesh for the density of states, spin-polarised): 2.2 min on 16 vCPUs (AMD EPYC)."]}}